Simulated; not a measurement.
{"formula": "TaWFe4", "space_group": "F-43m", "property": "relaxed structure and formation energy", "method": {"name": "r²SCAN", "program": "dft", "known_error": "On magnetic metals in our tests, it missed measured formation enthalpies by 0.08 eV per atom and volumes by 2% on average. Its competing phases and elements may have used any of our builds. Put on one zero, their energies agreed within 0.13 meV per atom in nine of ten, but about one magnetic run in fifty ended in another state."}, "notes": ["A learned potential took the relaxation's first steps, and DFT finished it. No distortion of lower symmetry was looked for, except any that an order of spins or orbitals brings, so the crystal may be unstable against one.", "The values with spin–orbit coupling rest on a further run, with no atom moved and the spins started along c. All the others leave it out.", "The hull is built from a list of measured and predicted phases of these elements, in the same method. Most of those were relaxed by a learned potential and then loosely by DFT, which in a few left the potential's cell as it was.", "In our tests the cohesive energies of 22 transition metals missed by 0.4 eV per atom on average, and a compound carries its elements' errors in proportion.", "The states at the Fermi level are averaged over about 0.1 eV.", "The formation energy is relative to bcc Ta, bcc W and ferromagnetic bcc Fe.", "r²SCAN puts the magnetic metals Cr, Fe and Co too low in energy beside many of their compounds, so one that has been made can seem unstable, most of all where that element is among its competing phases. In our tests, the formation energies of CoSb, Co₂P, Zr₂Co, HfCo₂, FeGe, FeSi and Cr₃Si lay about 0.1 to 0.2 eV per atom above measured ones, but those of Pt's alloys with Cr or Fe (CrPt₃, FePt, FePt₃ and Fe₃Pt) lay about as far below.", "r²SCAN can give a metal moments that are too large, or that the real one lacks, and can choose the wrong order."], "caution": "Some of these results are doubtful; see the notes after them.", "values": {"formation_energy_eV_per_atom": 0.017, "energy_above_hull_meV_per_atom": 69, "cohesive_energy_eV_per_atom": 5.75, "band_gap_eV": 0.0, "states_at_fermi_level_per_eV_per_atom": 0.5, "unenhanced_sommerfeld_coefficient_mJ_per_K2_per_mol_of_atoms": 1.17, "density_g_per_cm3": 12.38, "volume_Å3_per_atom": 13.14, "magnetic_order": "ferromagnetic", "kind_of_order_is_decided_in_this_method": true, "net_moment_μB_per_formula_unit": 9.59, "formation_energy_with_spin_orbit_eV_per_atom": 0.019, "band_gap_with_spin_orbit_eV": 0.0, "states_at_fermi_level_with_spin_orbit_per_eV_per_atom": 0.58, "dimensions_of_bonding": 3, "is_polar": false, "nearest_neighbours_Å": {"Fe–Fe": 2.4, "Ta–Fe": 2.82, "W–Fe": 2.82}, "neighbours": {"Ta": "12 Fe at 2.82 Å and 4 W at 2.95 Å", "W": "12 Fe at 2.82 Å and 4 Ta at 2.95 Å", "Fe": "6 Fe (3 at 2.40 and 3 at 2.41 Å), 3 W at 2.82 Å and 3 Ta at 2.82 Å [icosahedron]"}, "lowest_mixture_of_other_formulas": [{"formula": "TaFe5", "space_group": "F-43m", "share_of_atoms": 0.5, "formation_energy_eV_per_atom": -0.043, "structure_is_from": "Alexandria"}, {"formula": "TaW2", "space_group": "I4/mmm", "share_of_atoms": 0.25, "formation_energy_eV_per_atom": -0.119, "structure_is_from": "OQMD"}, {"formula": "Fe", "share_of_atoms": 0.25}], "energy_above_that_mixture_meV_per_atom": 69}, "structure": {"cell": {"a": 6.808}, "sites": [["Ta", "4a", 0, 0, 0], ["W", "4c", 0.25, 0.25, 0.25], ["Fe", "16e", 0.6247, 0.6247, 0.6247]], "relaxed_in": "r²SCAN", "before_relaxation": {"source": "a calculated one from the Alexandria database", "space_group": "F-43m", "cell": {"a": 6.734}, "sites": [["Ta", "4a", 0, 0, 0], ["W", "4c", 0.25, 0.25, 0.25], ["Fe", "16e", 0.6249, 0.6249, 0.6249]]}}, "notes_on_the_results": {"notes": ["Another structure of this formula, one from the Materials Project in space group P-3m1, lies 5 meV per atom above the crystal, which counts as a tie, and has nearly the same volume."]}, "run_times": {"relaxation_and_ground_state": ["The learned potential PET-OMat, first guess at the structure, which DFT may not use (6 atoms): 15 s on 4 vCPUs (Intel Xeon).", "r²SCAN single point, 10 runs: from 6 s (6 atoms, 8×8×8 k-mesh, light settings) to 31 s (12 atoms, 256 k-points, spin-polarised, light settings) on 4 vCPUs (AMD EPYC), summing to 2.8 min.", "r²SCAN single point (12 atoms, 500 k-points, spin-polarised): 11 s on 16 vCPUs (AMD EPYC).", "r²SCAN relaxation (6 atoms, 8×8×8 k-mesh, spin-polarised, 5 steps): 14 s on 4 vCPUs (AMD EPYC).", "r²SCAN relaxation (12 atoms, 256 k-points, spin-polarised, 6 steps): 11 s on 16 vCPUs (AMD EPYC).", "r²SCAN single point with band energies (6 atoms, 10×10×10 k-mesh, bands at 108 k-points, spin-polarised): 31 s on 4 vCPUs (AMD EPYC).", "r²SCAN single point with density of states (6 atoms, 6×6×6 k-mesh, 12×12×12 k-mesh for the density of states, spin-polarised): 14 s on 4 vCPUs (AMD EPYC).", "r²SCAN+SOC single point with density of states (6 atoms, 6×6×6 k-mesh, 12×12×12 k-mesh for the density of states): 21 s on 16 vCPUs (AMD EPYC).", "Together these used 28 vCPU-minutes."]}}